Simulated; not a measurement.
{"formula": "V3O5", "space_group": "P2/c", "property": "surface energy and band edges", "of": {"face": "(0 0 1)", "terminations": ["half a plane of O, with 2 O at 0.75 Å and 2 V at 1.04 Å beneath it as cut", "half a plane of O, with 2 O at 0.75 Å, 2 V at 1.04 Å, 2 O at 1.46 Å, 2 V at 1.64 Å, 2 O at 1.83 Å, 2 V at 2.25 Å, 2 O at 2.54 Å, 2 O at 3.29 Å, 2 O at 4.04 Å, 2 V at 4.33 Å and 2 O at 4.75 Å beneath it as cut"]}, "method": {"name": "r²SCAN+U (U = 1 eV on V) on a slab", "program": "dft", "known_error": "Magnets with a gap are untested, and on ten faces of other crystals ionisation energies were on average 0.8 eV too low in r²SCAN and 0.4 eV off in HSE06, and up to 1.7 and 1.1 too low. No slab in those tests had a U."}, "notes": ["The slab was started in the crystal's magnetic order, and no other was tried at the face.", "The moments are sizes, for each element's outermost atoms, however deep those lie. Each is within a sphere whose radius is about 0.4 of its atom's shortest bond, so a change in that bond at the face changes the value by that alone.", "The cut leaves half of one plane on each side, and a face that ends in a whole plane can have very different values.", "The cut breaks 16.0 V–O (1.95 to 2.10 Å) bonds per nm², for the two new faces together.", "The slab's two sides differ, so its energy and stress are their means, and any pair of numbers is in the order of the terminations.", "The slab is bare and stoichiometric. A learned potential (PET-OMat) chose its cut and starting positions, from which r²SCAN+U relaxed it, with its middle held. A reconstruction may have been missed.", "The remaining notes are on the crystal's structure and ground state.", "In our tests on oxides, the gap in r²SCAN with a U missed measured ones by 0.5 eV on average, and was about as often too wide as too narrow.", "r²SCAN+U can choose the wrong magnetic order, or give one to a crystal that really has none."], "caution": "Some of these results are doubtful; see the notes after them.", "values": {"mean_surface_energy_J_per_m2": 1.23, "ionisation_energy_eV": [5.05, 5.11], "electron_affinity_eV": [4.49, 4.55], "mean_tensile_surface_stress_averaged_over_directions_N_per_m": 0.0, "outer_atoms_move_out_from_slab_middle_A": [{"O": -0.17}, {"O": -0.2}], "moment_within_spheres_of_topmost_atoms_μB": [{"V": 1.47}, {"V": 1.48}], "their_moment_within_spheres_in_the_crystal_μB": [{"V": {"least": 0.91, "greatest": 1.46}}, {"V": {"least": 0.91, "greatest": 1.46}}]}, "structure": {"cell": {"a": 9.862, "b": 5.083, "c": 6.96, "beta": 109.14}, "sites": [["V", "2a", 0, 0, 0], ["V", "2b", 0.5, 0.5, 0], ["V", "4g", 0.1301, 0.495, 0.4082], ["V", "4g", 0.3662, 0.0032, 0.0916], ["O", "2e", 0, 0.1853, 0.25], ["O", "2f", 0.5, 0.2951, 0.25], ["O", "4g", 0.0781, 0.3413, 0.6357], ["O", "4g", 0.1992, 0.15, 0.0345], ["O", "4g", 0.3142, 0.3404, 0.4777], ["O", "4g", 0.4181, 0.1509, 0.863]], "relaxed_in": "r²SCAN+U (U = 1 eV on V)", "starting_structure": "a measured one from the Crystallography Open Database", "slab": {"atoms": 96, "thickness_A": 19.7, "surface_cell": {"a": 5.08, "b": 9.86, "gamma": 90.0}}}, "ground_state": {"method": "r²SCAN+U", "program": "dft", "energy_above_hull_meV_per_atom": 0, "magnetic_order": "ferromagnetic"}, "notes_on_the_results": {"notes": ["A calculation of the band edges in HSE06 failed.", "In the slab's middle, the orbitals that have a U started from the crystal's own filling. Near its faces they went on from a thinner slab's, which had started from that too. The free atoms were slightly shaken. Some or all of the outer V ions ended in another filling than the crystal's. The outer ions' other fillings weren't searched, and one may lie lower.", "Another cut of this face gives 1.24 J/m², as the mean of its two sides."]}, "run_times": {"this_property": ["The learned potential PET-OMat, first guess at the structure, which DFT may not use (32 atoms): 11 s on 4 vCPUs (AMD EPYC).", "The learned potential PET-OMat, screening and relaxations of candidate slabs, 4 runs: from 83 s (at most 96 atoms, 1 face) to 7.4 min (at most 96 atoms, 12 faces) on 16 vCPUs, summing to 15 min.", "r²SCAN+U single point, 19 runs (spin-polarised): from 21 s (32 atoms, 108 k-points) to 15 min (96 atoms, 30 k-points, cell with vacuum) on 16 vCPUs (AMD EPYC), summing to 86 min.", "r²SCAN+U single point, 3 runs (96 atoms, spin-polarised, cell with vacuum): from 7.2 min (66 k-points) to 19 min (88 k-points) on 32 vCPUs (AMD EPYC), summing to 38 min.", "r²SCAN+U relaxation in a fixed cell, 11 runs (spin-polarised): from 2.6 min (32 atoms, 108 k-points, 6 steps) to 8.8 min (64 atoms, 48 k-points, cell with vacuum, 5 steps) on 16 vCPUs (AMD EPYC), summing to 61 min.", "r²SCAN+U relaxation in a fixed cell, 2 runs (spin-polarised): 8.3 min (32 atoms, 660 k-points, 7 steps) and 12 min (96 atoms, 32 k-points, cell with vacuum, 9 steps) on 32 vCPUs (AMD EPYC).", "r²SCAN+U single point with band energies (96 atoms, 66 k-points, bands at 22 k-points, spin-polarised, cell with vacuum): 9.1 min on 32 vCPUs (AMD EPYC).", "r²SCAN+U single point with band energies, 3 runs (spin-polarised): from 9 s (32 atoms, 24 k-points, bands at 1 k-point) to 6.8 min (96 atoms, 18 k-points, bands at 22 k-points, cell with vacuum) on 16 vCPUs (AMD EPYC), summing to 7.3 min.", "HSE06 single point with band energies (32 atoms, 24 k-points, bands at 3 k-points, spin-polarised): 2.3 min on 16 vCPUs (AMD EPYC).", "HSE06 single point, unfinished, 2 runs (64 atoms, spin-polarised, cell with vacuum): 10 h (12 k-points) and 20 h (8 k-points) on 16 vCPUs (AMD EPYC).", "HSE06 single point, with its SCF unconverged (64 atoms, 8 k-points, spin-polarised, cell with vacuum): 14 min on 16 vCPUs (AMD EPYC).", "Together these used 566 vCPU-hours.", "These runs were for 6 cuts of its faces together."]}}